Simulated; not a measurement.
{"formula": "MnZr4(PO4)6", "space_group": "R-3", "property": "relaxed structure and formation energy", "method": {"name": "r²SCAN+U (U = 1.7 eV on Mn)", "program": "dft", "known_error": "On oxides and halides with a U in our tests, it missed measured formation enthalpies by 0.03 eV per atom and volumes by 1% on average. Its competing phases and elements may have used one too. Put on one zero, their energies agreed within 0.13 meV per atom in nine of ten, but about one magnetic run in fifty ended in another state."}, "notes": ["A learned potential took the relaxation's first steps, and DFT finished it. No distortion of lower symmetry was looked for, except any that an order of spins or orbitals brings, so the crystal may be unstable against one.", "The hull is built from a list of measured and predicted phases of these elements, in the same method. Most of those were relaxed by a learned potential and then loosely by DFT, which in a few left the potential's cell as it was.", "The energies of the metals with a U, and of O₂, F₂ and Cl₂, each have a shift that is fitted to measured formation enthalpies.", "A label such as Zr1 counts that element's sites, in the structure's order.", "Our list of phases has no other structure of this formula, so none was compared.", "In our tests on oxides of divalent Mn or Ni, the gap in r²SCAN with a U was mostly too narrow, by up to 1.8 eV.", "r²SCAN+U can choose the wrong magnetic order, or give one to a crystal that really has none."], "caution": "Some of these results are doubtful; see the notes after them.", "structure": {"cell": {"a": 8.902, "c": 21.799}, "sites": [["Mn", "3a", 0, 0, 0], ["Zr", "6c", 0, 0, 0.1472], ["Zr", "6c", 0, 0, 0.3667], ["P", "18f", 0.0135, 0.2956, 0.7456], ["O", "18f", 0.0166, 0.1983, 0.6891], ["O", "18f", 0.02, 0.2057, 0.416], ["O", "18f", 0.0181, 0.1999, 0.8039], ["O", "18f", 0.0301, 0.8434, 0.923]], "relaxed_in": "r²SCAN+U (U = 1.7 eV on Mn)", "before_relaxation": {"source": "a calculated one from the Open Quantum Materials Database", "space_group": "R-3", "cell": {"a": 8.882, "c": 21.634}, "sites": [["Mn", "3a", 0, 0, 0], ["Zr", "6c", 0, 0, 0.1468], ["Zr", "6c", 0, 0, 0.3679], ["P", "18f", 0.0129, 0.2965, 0.7457], ["O", "18f", 0.0135, 0.1982, 0.6883], ["O", "18f", 0.0207, 0.2045, 0.4191], ["O", "18f", 0.0233, 0.2038, 0.8046], ["O", "18f", 0.0263, 0.8421, 0.9247]]}}, "values": {"formation_energy_eV_per_atom": -3.009, "energy_above_hull_meV_per_atom": 2, "band_gap_eV": 4.6, "gap_is_direct": false, "least_direct_gap_eV": 4.64, "density_g_per_cm3": 3.3, "volume_Å3_per_atom": 14.25, "magnetic_order": "ferromagnetic", "kind_of_order_is_decided_in_this_method": false, "net_moment_μB_per_formula_unit": 5.0, "dimensions_of_bonding": 3, "is_polar": false, "nearest_neighbours_Å": {"P–O": 1.51, "Zr–O": 2.01, "Mn–O": 2.28}, "neighbours": {"Mn": "6 O at 2.28 Å", "Zr1 and Zr2": "6 O at 2.01 to 2.17 Å [ZrO₆ octahedron, angles 76 to 102°]", "P": "4 O at 1.51 to 1.56 Å", "O1, O2 and O3": "1 P at 1.51 to 1.54 Å and 1 Zr at 2.01 to 2.09 Å (P–O–Zr 145 to 161°)", "O4": "1 P at 1.56 Å, 1 Zr at 2.17 Å and 1 Mn at 2.28 Å"}, "shortest_distances_of_other_pairs_Å": {"Mn–Zr": 3.21}, "lowest_mixture_of_other_formulas": [{"formula": "Zr2O(PO4)2", "space_group": "Cmce", "share_of_atoms": 0.557, "formation_energy_eV_per_atom": -3.191, "structure_is_from": "the Materials Project"}, {"formula": "ZrP2O7", "space_group": "P2_1/c", "share_of_atoms": 0.286, "formation_energy_eV_per_atom": -2.963, "structure_is_by_analogy": true}, {"formula": "Mn2P2O7", "space_group": "C2/m", "share_of_atoms": 0.157, "formation_energy_eV_per_atom": -2.459}], "energy_above_that_mixture_meV_per_atom": 2}, "notes_on_the_results": {"notes": ["Through its 6 O, Mn shares faces with 2 Zr, and corners with 6 P. Through its 6 O, Zr1 shares a face with 1 Mn, and corners with 6 P. Through its 6 O, Zr2 shares corners with 6 P. Through its 4 O, P shares corners with 1 Mn and 4 Zr.", "The formation energy is relative to Mn's fitted energy, ω-Zr (not its usual form), black P (measured enthalpies usually start from red P or else from white P, which lies higher) and O₂'s fitted energy.", "The relaxed crystal is itself among the listed phases, one from OQMD.", "The magnetic order is undecided, since the lowest states are too close to rank with confidence. The spins lie 8.9 Å or more apart and hardly couple, so they would be paramagnetic at all but the lowest temperatures.", "The gap depends on the order: in r²SCAN+U and on the same k-points, another state, with opposed spins and no net moment, has a gap that is 0.06 eV wider.", "Occupations of the d shells' natural orbitals, out of 1 for each spin, with U = 1.7 eV on Mn: Mn, majority 1.00 × 2, 0.99 × 3 and minority 0.07 × 2, 0.02, 0.01 × 2.", "The band gap runs from the top of the valence bands at the zone-boundary point k = (0.5, 0, 0.5) in the majority spin to the bottom of the conduction bands at the zone-boundary point k = (0, 0, 1.5) in the other. The least direct gap within one spin lies at the zone-boundary point k = (0, 0, 1.5). Here k is in the reciprocal axes of the conventional cell."]}, "run_times": {"relaxation_and_ground_state": ["The learned potential PET-OMat, first guess at the structure, which DFT may not use (35 atoms): 8 s on 4 vCPUs (Intel Xeon).", "r²SCAN+U single point, 8 runs (spin-polarised): from 9 s (35 atoms, 32 k-points, light settings) to 47 s (70 atoms, 16 k-points, light settings) on 16 vCPUs (AMD EPYC), summing to 3.2 min.", "r²SCAN+U relaxation (35 atoms, 3×3×3 k-mesh, spin-polarised, 5 steps): 19 s on 16 vCPUs (AMD EPYC).", "r²SCAN+U single point with band energies, 2 runs (35 atoms, 98 k-points, spin-polarised): 35 s (bands at 34 k-points) and 37 s (bands at 44 k-points) on 16 vCPUs (AMD EPYC).", "Together these used 76 vCPU-minutes."]}}